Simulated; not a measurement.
{"formula": "Cu3Ni(OH)6Br2", "space_group": "R-3m", "property": "electric field gradients and quadrupole couplings", "method": {"name": "r²SCAN+U (U = 3 eV on Cu and 2.4 eV on Ni)", "program": "our DFT code", "known_error": "In our tests on 74 crystals, none a known magnet or with a U, 83 quadrupole couplings lay typically 10% from the measured ones, but small ones can be far off, and in four salts with nearly degenerate d orbitals Fe's Mössbauer splittings were mostly 1.6 to 3 times too large."}, "notes": ["The gradients are for atoms at rest. Vzz is the tensor's principal value of largest size. A coupling is the size of eQVzz/h, for the isotope's tabulated quadrupole moment Q (Stone, IAEA, INDC(NDS)-0833, 2021).", "The gradient at Ni is less sure than the known error says. In our repeats of gradients over 0.3 × 10²¹ V/m² that passed our other checks, our DFT code's and VASP's sizes differed by over a quarter at 17 of 48 sites of Ni and 12 of 44 of Ir, against 4% of all others.", "Our tests had no ²H. Where water or a CH₃, NH₃ or NH₄ group turns, a measured coupling is an average, and can be far smaller.", "The remaining notes are on the crystal's structure and ground state.", "A non-collinear magnetic order, of which none was calculated, may be lower.", "In our tests on ten oxides and oxychlorides of divalent Cu, the gap in r²SCAN with a U missed measured ones by 0.4 eV on average, and was from 1.0 too narrow to 0.4 too wide.", "r²SCAN+U can choose the wrong magnetic order, or give one to a crystal that really has none.", "Where Cu is beyond divalent, the gap and the moments can be false: r²SCAN with a U gave both to LaCuO₃, whose films are paramagnetic metals (Wang et al., arXiv:2504.07369, 2025)."], "caution": "The crystal's structure or ground state is in some doubt; see the notes after the results.", "structure": {"cell": {"a": 6.976, "c": 14.037}, "sites": [["Cu", "9d", 0.5, 0, 0.5], ["Ni", "3a", 0, 0, 0], ["O", "18h", 0.1231, 0.8769, 0.106], ["H", "18h", 0.1362, 0.8638, 0.5881], ["Br", "6c", 0, 0, 0.3101]], "relaxed_in": "r²SCAN+U (U = 3 eV on Cu and 2.4 eV on Ni)", "starting_structure": "a calculated one from the Open Quantum Materials Database"}, "values": {"sites": {"Cu": {"Vzz_1e21_V_per_m2": -16.8, "asymmetry": 0.17, "isotope": "63Cu", "quadrupole_coupling_size_MHz": 89.5, "highest_NQR_line_MHz": 45.0}, "Ni": {"Vzz_1e21_V_per_m2": -0.37, "asymmetry": 0.27, "isotope": "61Ni", "quadrupole_coupling_size_MHz": 1.45, "highest_NQR_line_MHz": 0.734}, "O": {"Vzz_1e21_V_per_m2": 7.65, "asymmetry": 0.68, "isotope": "17O", "quadrupole_coupling_size_MHz": 4.73, "highest_NQR_line_MHz": 1.32}, "H": {"Vzz_1e21_V_per_m2": 3.79, "asymmetry": 0.03, "isotope": "2H", "quadrupole_coupling_size_MHz": 0.262, "highest_NQR_line_MHz": 0.198}, "Br": {"Vzz_1e21_V_per_m2": 4.46, "asymmetry": 0.05, "isotope": "79Br", "quadrupole_coupling_size_MHz": 33.3, "highest_NQR_line_MHz": 16.7}}}, "ground_state": {"method": "r²SCAN+U", "program": "our DFT code", "energy_above_hull_meV_per_atom": 0, "magnetic_order": "antiferromagnetic", "kind_of_order_is_decided_in_this_method": false}, "notes_on_the_results": {"notes": ["By Löwdin's projections, Cu's d orbitals hold 9.26 electrons, and dxy + dx²−y² − (dxz + dyz)/2 − dz² is −0.68, with z along the axis of Vzz. These counts move charge from anions to cations, so they compare only between sites with like neighbours, and to about 0.03 electron. A positive imbalance makes Vzz more positive, but uneven p orbitals, which aren't counted, often outweigh it.", "The gradients are those of the magnetic state, whose order, uneven filling of the orbitals or slight distortion can give a site a gradient or an asymmetry that the structure's symmetry forbids. Where it makes a site's atoms differ, the largest is given. Vzz runs from −16.8 to −16.3 at Cu. An NQR line leaves out the hyperfine field of that order, which would split it.", "The remaining notes are on the crystal's structure and ground state.", "The magnetic order is undecided, since the lowest states are too close to rank with confidence.", "The gap depends on the order: in r²SCAN+U and on the same k-points, another state, with a net moment of 3.0 μB per formula unit, has a gap that is 0.12 eV narrower.", "In its magnetic order, a distortion strains the crystal by up to 0.2% and shifts atoms by up to 0.01 Å, which is averaged out in the structure that is given.", "The electrons with a U may settle in several states, and this is the lowest that a search found in this cell."]}, "run_times": {"this_property": ["Our DFT code, r²SCAN+U single point with electric field gradients (36 atoms, 108 k-points, spin-polarised): 3.3 min on 16 vCPUs (Intel Xeon).", "Our DFT code, r²SCAN+U single point (36 atoms, 108 k-points, spin-polarised): 2.6 min on 16 vCPUs (Intel Xeon).", "Together these used 95 vCPU-minutes."]}}